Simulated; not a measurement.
{"material": "TiRu on AlN(0001)", "family": "contacts to nitride semiconductors", "design": {"semiconductor": "AlN", "face": "(0001)", "contact": "TiRu"}, "name": "TiRu on AlN(0001)", "semiconductor": "AlN", "semiconductor_face": "(0001)", "contact": "TiRu", "contact_structure": "relaxed from COD 1537946", "contact_space_group": "Pm-3m", "spin": "none, so any magnetic order is left out", "terminating_element": null, "segregated_element": null, "method": "Periodic cells of alternating semiconductor and contact, each with two interfaces and its own orientation of the contact, which takes the strain. The learned potential PET-MAD chose each cell's endings and arrangement. Our DFT code then relaxed all but the semiconductor's middle in r²SCAN (PAW, 480 eV). A barrier joins r²SCAN's Fermi level to the bulk's HSE06 band edges through the electrostatic potential in that middle, with spin–orbit coupling in the valence edge. It is the named face's, and the interface energy is the mean of that face's and the opposite one's. The interface energy is against the bulk semiconductor and the strained contact, whose strain energy is the learned potential's, at the chemical potentials given, which are in the middle of any range that is left free, and against the pure element for any added atoms. That with no reservoir has each cell at the potentials that favour it least, of those that the two crystals allow. A relaxation has settled once its forces are under 0.12 eV/Å and the next step promises under 0.03 eV, or once they are under 0.35 eV/Å and two steps have gained under 0.03 eV.", "check_against_measurements": {"summary": "This method failed its comparison with measurements on such contacts. Against published electron barriers of 13 contacts on GaN and AlN, it was 1.16 eV off (root mean square), though studies of n-type and p-type layers differ by more than that among themselves. Within one study, the difference between two contacts was 1.00 eV off, which is worse than the 0.42 eV of predicting none. AlGaN₂, BN, most compounds and interface energies are unchecked. That comparison came before the search was made to favour stoichiometric faces, and a rerun of most of its cases was still worse than predicting none. The calculated gaps of GaN and AlN are 3.15 and 5.61 eV, against a measured 3.43 (Liu et al., MRS Proceedings) and 6.02 (Physical Review B 82, 075208, 2010). So these values are this method's, and aren't known to be a real contact's.", "properties": {}}, "notes": ["with one cell, the barrier is that of the arrangement found, and another search could give a different one", "on this polar face the barrier is rough, as the potential's slope in the semiconductor's middle is followed in a straight line to the face", "every interface is clean and at 0 K; the search lets the outer 3 to 4 Å of each crystal mix, which for a reactive metal can take up most or all of the contact, as that may be only 11 Å thick", "the search is short and can miss the lowest arrangement, and the barriers have no image lowering or band bending", "the k-mesh is shifted to leave out the zone's centre, so states at a band's very edge aren't sampled; a negative barrier means that the Fermi level lies in the band, and its size is rough", "VASP supplied the band edges' small steps from the k-mesh to the true extrema, and the spin–orbit shift", "in choosing the cells, any more or less N than a stoichiometric face has was priced at whichever end of the semiconductor's range of chemical potentials favours it least", "the search could add or remove outer atoms, so the element that meets the contact needn't be the one that usually ends this face"], "electron_barrier_eV": 2.79, "hole_barrier_eV": 2.81, "hse06_band_gap_eV": 5.61, "interface_energy_J_per_m2": 3.16, "interface_energy_with_no_reservoir_J_per_m2": 3.39, "values_are": "means over the cells", "cells_without_a_result": 0, "barrier_standard_error_eV": 0.27, "barrier_standard_error_is": "from the 0.27 eV by which such a contact's cells usually scatter", "chemical_potentials_against_the_elements_eV": {"Al": -1.63, "N": -1.63, "Ti": -0.85, "Ru": -0.85}, "cells": [{"contact_face": "(111)", "contact_strains_percent": [-5.2, -5.2], "area_angstrom2": 58.5, "formula": "Al63N63Ru27Ti29", "electron_barrier_eV": 2.79, "hole_barrier_eV": 2.81, "interface_energy_J_per_m2": 3.16, "rough_electron_barrier_at_the_opposite_face_eV": 2.21, "k_mesh": [4, 4, 1], "largest_force_eV_per_angstrom": 0.136, "relaxation_settled": true, "thickest_mixed_layer_angstrom": 0.0, "contact_atoms": 56, "contact_atoms_over_3.6_angstrom_from_the_semiconductors": 41, "structure_from_the_learned_potential": {"lattice_angstrom": [[-1.553, 8.069, 0.0], [-6.212, -5.38, 0.0], [-2.306, 1.378, 36.799]], "species": ["Ru", "Ru", "Ru", "Ru", "Ti", "Ti", "Ti", "Ti", "Ru", "Ru", "Ru", "Ru", "Ti", "Ti", "Ti", "Ti", "Ti", "N", "N", "N", "N", "N", "N", "N", "Al", "Al", "Al", "Al", "Al", "Al", "Al", "N", "N", "N", "N", "N", "N", "N", "Al", "Al", "Al", "Al", "Al", "Al", "Al", "N", "N", "N", "N", "N", "N", "N", "Al", "Al", "Al", "Al", "Al", "Al", "Al", "N", "N", "N", "N", "N", "N", "N", "Al", "Al", "Al", "Al", "Al", "Al", "Al", "N", "N", "N", "N", "N", "N", "N", "Al", "Al", "Al", "Al", "Al", "Al", "Al", "N", "N", "N", "N", "N", "N", "N", "Al", "Al", "Al", "Al", "Al", "Al", "Al", "N", "N", "N", "N", "N", "N", "N", "Al", "Al", "Al", "Al", "Al", "Al", "Al", "N", "N", "N", "N", "N", "N", "N", "Al", "Al", "Al", "Al", "Al", "Al", "Al", "N", "N", "N", "N", "N", "N", "N", "Al", "Al", "Al", "Al", "Al", "Al", "Al", "Ru", "Ru", "Ru", "Ti", "Ti", "Ti", "Ti", "Ru", "Ru", "Ru", "Ru", "Ti", "Ti", "Ti", "Ti", "Ru", "Ru", "Ru", "Ru", "Ti", "Ti", "Ti", "Ti", "Ru", "Ru", "Ru", "Ru", "Ti", "Ti", "Ti", "Ti", "Ru", "Ru", "Ru", "Ru", "Ti", "Ti", "Ti", "Ti"], "cartesian_positions_angstrom": [[-4.669, -2.693, -15.313], [-2.33, 4.037, -15.322], [-1.567, -0.014, -15.32], [-5.454, 1.35, -15.318], [-3.951, -0.449, -14.302], [-0.759, 2.19, -14.302], [-4.636, 3.635, -14.302], [-1.563, 6.276, -14.208], [-3.115, 1.791, -13.526], [-6.289, -0.947, -13.418], [-3.903, 5.908, -13.421], [-6.924, 3.108, -13.419], [-4.669, -2.698, -12.445], [-2.211, 3.62, -12.176], [-1.98, 0.095, -12.186], [-5.142, 1.655, -12.177], [-1.553, 6.277, -11.446], [-4.661, -2.693, -10.391], [-1.584, 2.744, -10.33], [-4.692, 2.632, -10.33], [-3.042, -0.005, -10.329], [-6.266, 0.128, -10.249], [-1.637, 7.953, -10.246], [-2.966, 5.358, -10.251], [-4.628, 4.47, -9.804], [-4.667, -0.867, -9.802], [-6.238, -3.612, -9.802], [-3.106, 1.79, -9.707], [-1.487, 4.425, -9.514], [-1.635, -0.929, -9.514], [-6.195, 1.875, -9.512], [-4.667, -0.888, -7.868], [-4.646, 4.483, -7.869], [-6.216, -3.599, -7.868], [-3.106, 1.792, -7.807], [-1.532, 4.469, -7.693], [-6.212, 1.816, -7.692], [-1.574, -0.91, -7.694], [-4.658, -2.691, -7.244], [-4.636, 2.716, -7.161], [-1.541, 2.654, -7.162], [-3.142, 0.005, -7.162], [-0.014, 0.021, -7.138], [-3.119, 5.356, -7.138], [-6.186, -0.001, -7.137], [-4.659, -2.691, -5.329], [-6.203, -0.003, -5.267], [-3.12, 0.002, -5.282], [-4.65, 2.7, -5.281], [-0.003, 0.008, -5.267], [-1.548, 2.675, -5.282], [-3.112, 5.372, -5.267], [-6.205, -3.583, -4.668], [-1.552, 4.476, -4.672], [-4.659, -0.906, -4.668], [-6.208, 1.797, -4.672], [-1.559, -0.896, -4.672], [-3.106, 1.792, -4.666], [-4.666, 4.487, -4.668], [-6.212, -3.586, -2.781], [-1.553, 4.483, -2.781], [-4.659, -0.897, -2.781], [-6.212, 1.793, -2.781], [-1.553, -0.897, -2.781], [-3.106, 1.793, -2.781], [-4.659, 4.483, -2.781], [-4.659, -2.69, -2.193], [-6.212, 0.0, -2.193], [-3.106, 0.0, -2.193], [-4.659, 2.69, -2.193], [0.0, 0.0, -2.193], [-1.553, 2.69, -2.193], [-3.106, 5.38, -2.193], [-4.659, -2.69, -0.294], [-6.212, 0.0, -0.294], [-3.106, 0.0, -0.294], [-4.659, 2.69, -0.294], [0.0, 0.0, -0.294], [-1.553, 2.69, -0.294], [-3.106, 5.38, -0.294], [-6.212, -3.586, 0.294], [-1.553, 4.483, 0.294], [-4.659, -0.897, 0.294], [-6.212, 1.793, 0.294], [-1.553, -0.897, 0.294], [-3.106, 1.793, 0.294], [-4.659, 4.483, 0.294], [-6.212, -3.586, 2.193], [-1.553, 4.483, 2.193], [-4.659, -0.897, 2.193], [-6.212, 1.793, 2.193], [-1.553, -0.897, 2.193], [-3.106, 1.793, 2.193], [-4.659, 4.483, 2.193], [-4.659, -2.69, 2.781], [-6.212, 0.0, 2.781], [-3.106, 0.0, 2.781], [-4.659, 2.69, 2.781], [0.0, 0.0, 2.781], [-1.553, 2.69, 2.781], [-3.106, 5.38, 2.781], [-4.653, -2.692, 4.691], [-6.218, -0.004, 4.69], [-3.106, 0.008, 4.69], [-4.655, 2.693, 4.693], [0.0, 0.0, 4.689], [-1.558, 2.691, 4.694], [-3.104, 5.375, 4.694], [-6.214, -3.582, 5.251], [-1.555, 4.479, 5.275], [-4.659, -0.895, 5.251], [-6.207, 1.792, 5.251], [-1.556, -0.899, 5.25], [-3.108, 1.798, 5.276], [-4.654, 4.482, 5.274], [-1.558, -0.901, 7.155], [-4.658, -0.893, 7.153], [-6.203, 1.792, 7.156], [-6.214, -3.577, 7.157], [-4.649, 4.488, 7.211], [-1.552, 4.473, 7.213], [-3.114, 1.802, 7.217], [-1.552, 8.07, 7.688], [-4.668, -2.677, 7.719], [-6.198, 0.005, 7.727], [-3.108, -0.011, 7.726], [-3.092, 5.398, 7.759], [-1.542, 2.672, 7.766], [-4.683, 2.693, 7.765], [-7.764, 2.69, 9.555], [-4.668, -2.661, 9.632], [-6.184, -0.004, 9.643], [-3.12, -0.019, 9.644], [-3.081, 5.417, 9.722], [-1.532, 2.65, 9.739], [-4.712, 2.693, 9.736], [-4.666, 4.544, 10.22], [-4.657, -0.895, 10.224], [-3.155, 1.766, 10.225], [-1.505, 4.464, 10.237], [-6.113, -3.661, 10.289], [-1.53, -0.786, 10.292], [-6.33, 1.75, 10.309], [-5.304, 3.143, 12.208], [-1.579, 1.957, 12.193], [-2.371, 5.766, 12.232], [-6.197, -5.344, 12.829], [-6.836, -1.282, 13.035], [-3.189, -2.579, 13.034], [-3.896, 1.253, 13.043], [-5.407, -3.123, 14.045], [-2.307, -0.394, 14.04], [-6.211, 0.925, 14.047], [-3.092, 3.613, 14.086], [-2.324, 5.863, 14.869], [-1.528, 1.827, 14.883], [-5.424, 3.156, 14.883], [-4.642, -0.867, 14.95], [-3.872, 1.375, 15.895], [-6.971, -1.32, 15.893], [-4.643, 5.413, 15.89], [-7.751, 2.72, 15.898], [-5.423, -3.117, 16.81], [-2.305, -0.413, 16.804], [-6.211, 0.93, 16.808], [-3.09, 3.618, 16.8], [-4.646, -0.865, 17.766], [-1.539, 1.825, 17.766], [-5.419, 3.169, 17.764], [-2.318, 5.854, 17.763], [-7.759, 2.718, 18.705], [-4.643, 5.417, 18.699], [-6.976, -1.316, 18.711], [-3.866, 1.372, 18.698], [-5.419, -3.101, 19.63], [-2.316, -0.417, 19.631], [-6.206, 0.925, 19.63], [-3.087, 3.612, 19.63], [-2.336, 5.864, 20.614], [-5.422, 3.169, 20.561], [-1.537, 1.806, 20.616], [-4.632, -0.852, 20.613]]}, "structure_relaxed_in_r2scan": {"lattice_angstrom": [[-1.553, 8.069, 0.0], [-6.212, -5.38, 0.0], [-2.343, 1.368, 36.912]], "species": ["Ru", "Ru", "Ru", "Ru", "Ti", "Ti", "Ti", "Ti", "Ru", "Ru", "Ru", "Ru", "Ti", "Ti", "Ti", "Ti", "Ti", "N", "N", "N", "N", "N", "N", "N", "Al", "Al", "Al", "Al", "Al", "Al", "Al", "N", "N", "N", "N", "N", "N", "N", "Al", "Al", "Al", "Al", "Al", "Al", "Al", "N", "N", "N", "N", "N", "N", "N", "Al", "Al", "Al", "Al", "Al", "Al", "Al", "N", "N", "N", "N", "N", "N", "N", "Al", "Al", "Al", "Al", "Al", "Al", "Al", "N", "N", "N", "N", "N", "N", "N", "Al", "Al", "Al", "Al", "Al", "Al", "Al", "N", "N", "N", "N", "N", "N", "N", "Al", "Al", "Al", "Al", "Al", "Al", "Al", "N", "N", "N", "N", "N", "N", "N", "Al", "Al", "Al", "Al", "Al", "Al", "Al", "N", "N", "N", "N", "N", "N", "N", "Al", "Al", "Al", "Al", "Al", "Al", "Al", "N", "N", "N", "N", "N", "N", "N", "Al", "Al", "Al", "Al", "Al", "Al", "Al", "Ru", "Ru", "Ru", "Ti", "Ti", "Ti", "Ti", "Ru", "Ru", "Ru", "Ru", "Ti", "Ti", "Ti", "Ti", "Ru", "Ru", "Ru", "Ru", "Ti", "Ti", "Ti", "Ti", "Ru", "Ru", "Ru", "Ru", "Ti", "Ti", "Ti", "Ti", "Ru", "Ru", "Ru", "Ru", "Ti", "Ti", "Ti", "Ti"], "cartesian_positions_angstrom": [[-4.641, -2.676, -15.255], [-2.304, 4.047, -15.257], [-1.54, 0.014, -15.263], [-5.417, 1.371, -15.258], [-3.921, -0.439, -14.264], [-0.736, 2.208, -14.268], [-4.606, 3.649, -14.262], [-1.54, 6.29, -14.188], [-3.093, 1.804, -13.505], [-6.241, -0.904, -13.407], [-3.861, 5.894, -13.398], [-6.922, 3.127, -13.401], [-4.655, -2.686, -12.422], [-2.193, 3.65, -12.177], [-1.968, 0.104, -12.165], [-5.145, 1.64, -12.178], [-1.552, 6.297, -11.443], [-4.659, -2.689, -10.371], [-1.586, 2.754, -10.304], [-4.696, 2.628, -10.305], [-3.036, 0.002, -10.305], [-6.258, 0.124, -10.21], [-1.639, 7.968, -10.208], [-2.975, 5.355, -10.199], [-4.629, 4.462, -9.816], [-4.656, -0.861, -9.814], [-6.244, -3.598, -9.813], [-3.106, 1.798, -9.719], [-1.487, 4.435, -9.515], [-1.635, -0.933, -9.515], [-6.199, 1.877, -9.514], [-4.665, -0.886, -7.844], [-4.648, 4.481, -7.844], [-6.215, -3.594, -7.843], [-3.107, 1.794, -7.784], [-1.532, 4.471, -7.672], [-6.212, 1.816, -7.673], [-1.573, -0.908, -7.673], [-4.656, -2.69, -7.252], [-4.636, 2.716, -7.17], [-1.542, 2.656, -7.172], [-3.14, 0.007, -7.171], [-0.013, 0.024, -7.151], [-3.12, 5.356, -7.151], [-6.186, -0.001, -7.15], [-4.66, -2.689, -5.318], [-6.203, -0.003, -5.26], [-3.12, 0.003, -5.274], [-4.65, 2.7, -5.272], [-0.002, 0.008, -5.261], [-1.548, 2.676, -5.274], [-3.112, 5.373, -5.261], [-6.205, -3.583, -4.677], [-1.552, 4.476, -4.683], [-4.658, -0.905, -4.677], [-6.207, 1.797, -4.683], [-1.559, -0.894, -4.683], [-3.105, 1.793, -4.675], [-4.667, 4.488, -4.678], [-6.212, -3.586, -2.781], [-1.553, 4.483, -2.781], [-4.659, -0.897, -2.781], [-6.212, 1.793, -2.781], [-1.553, -0.897, -2.781], [-3.106, 1.793, -2.781], [-4.659, 4.483, -2.781], [-4.659, -2.69, -2.193], [-6.212, 0.0, -2.193], [-3.106, 0.0, -2.193], [-4.659, 2.69, -2.193], [0.0, 0.0, -2.193], [-1.553, 2.69, -2.193], [-3.106, 5.38, -2.193], [-4.659, -2.69, -0.294], [-6.212, 0.0, -0.294], [-3.106, 0.0, -0.294], [-4.659, 2.69, -0.294], [0.0, 0.0, -0.294], [-1.553, 2.69, -0.294], [-3.106, 5.38, -0.294], [-6.212, -3.586, 0.294], [-1.553, 4.483, 0.294], [-4.659, -0.897, 0.294], [-6.212, 1.793, 0.294], [-1.553, -0.897, 0.294], [-3.106, 1.793, 0.294], [-4.659, 4.483, 0.294], [-6.212, -3.586, 2.193], [-1.553, 4.483, 2.193], [-4.659, -0.897, 2.193], [-6.212, 1.793, 2.193], [-1.553, -0.897, 2.193], [-3.106, 1.793, 2.193], [-4.659, 4.483, 2.193], [-4.659, -2.69, 2.781], [-6.212, 0.0, 2.781], [-3.106, 0.0, 2.781], [-4.659, 2.69, 2.781], [0.0, 0.0, 2.781], [-1.553, 2.69, 2.781], [-3.106, 5.38, 2.781], [-4.66, -2.683, 4.686], [-6.207, -0.002, 4.685], [-3.109, -0.002, 4.686], [-4.656, 2.69, 4.677], [0.0, 0.002, 4.674], [-1.555, 2.692, 4.677], [-3.106, 5.377, 4.677], [-6.216, -3.585, 5.268], [-1.553, 4.484, 5.272], [-4.658, -0.894, 5.293], [-6.211, 1.796, 5.266], [-1.55, -0.899, 5.266], [-3.104, 1.795, 5.274], [-4.659, 4.482, 5.269], [-1.548, -0.902, 7.155], [-4.658, -0.893, 7.226], [-6.209, 1.8, 7.156], [-6.219, -3.583, 7.159], [-4.659, 4.48, 7.164], [-1.555, 4.486, 7.17], [-3.099, 1.797, 7.172], [-1.552, 8.071, 7.757], [-4.666, -2.723, 7.757], [-6.24, 0.029, 7.764], [-3.068, 0.012, 7.762], [-3.11, 5.38, 7.772], [-1.549, 2.696, 7.783], [-4.658, 2.688, 7.772], [-7.765, 2.696, 9.621], [-4.681, -2.7, 9.681], [-6.211, 0.033, 9.691], [-3.075, -0.011, 9.686], [-3.123, 5.372, 9.655], [-1.545, 2.708, 9.68], [-4.652, 2.678, 9.657], [-4.658, 4.478, 10.319], [-4.656, -0.892, 9.937], [-3.11, 1.797, 10.323], [-1.561, 4.497, 10.338], [-6.222, -3.629, 10.357], [-1.496, -0.901, 10.366], [-6.241, 1.845, 10.376], [-5.291, 3.172, 12.527], [-1.63, 2.002, 12.49], [-2.404, 5.758, 12.539], [-6.219, -5.333, 12.918], [-6.853, -1.241, 13.23], [-3.189, -2.559, 13.236], [-3.893, 1.265, 13.245], [-5.421, -3.092, 14.206], [-2.334, -0.385, 14.22], [-6.209, 0.934, 14.224], [-3.101, 3.64, 14.316], [-2.325, 5.898, 15.039], [-1.534, 1.84, 15.02], [-5.448, 3.166, 15.026], [-4.654, -0.855, 15.116], [-3.884, 1.387, 16.086], [-6.974, -1.3, 16.078], [-4.658, 5.43, 16.08], [-7.766, 2.738, 16.072], [-5.433, -3.109, 16.96], [-2.315, -0.394, 16.971], [-6.215, 0.95, 16.973], [-3.098, 3.632, 16.945], [-4.656, -0.856, 17.939], [-1.548, 1.84, 17.943], [-5.43, 3.182, 17.938], [-2.323, 5.87, 17.938], [-7.763, 2.734, 18.869], [-4.649, 5.427, 18.858], [-6.987, -1.305, 18.865], [-3.874, 1.391, 18.86], [-5.426, -3.09, 19.797], [-2.325, -0.407, 19.797], [-6.214, 0.934, 19.797], [-3.095, 3.628, 19.798], [-2.341, 5.877, 20.779], [-5.432, 3.176, 20.728], [-1.542, 1.818, 20.78], [-4.642, -0.846, 20.771]]}}], "notes_on_the_results": {"notes": ["the search could add or remove atoms at the chemical potentials given, as if from a reservoir, and the interface energy includes what that gained; had the two crystals been their only source, with pure elements left over, the same cells would give 3.39 J/m², or less if those elements reacted in turn"]}, "run_times": ["structure search with the learned potential PET-MAD (182 atoms): 936 s on 16 vCPUs (AMD EPYC).", "r²SCAN relaxation in our DFT code (182 atoms): 469 s on 16 vCPUs (AMD EPYC).", "r²SCAN single point in our DFT code (182 atoms): 768 s on 16 vCPUs (AMD EPYC)."]}